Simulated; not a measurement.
{"formula": "Sc2OsRh", "space_group": "Fm-3m", "property": "relaxed structure and formation energy", "method": {"name": "r²SCAN", "program": "our DFT code", "known_error": "On alloys and other crystals with few anions or none in our tests, it missed measured formation enthalpies by 0.05 eV per atom and volumes by 1.5% on average. Its competing phases and elements may have used any of our builds. Put on one zero, their energies agreed within 0.13 meV per atom in nine of ten, but about one magnetic run in fifty ended in another state."}, "notes": ["A learned potential took the relaxation's first steps, and DFT finished it. No distortion of lower symmetry was looked for, except any that an order of spins or orbitals brings, so the crystal may be unstable against one.", "The values with spin–orbit coupling rest on a further run, with no atom moved. All the others leave it out. In our tests on six compounds, our DFT code and VASP differed by 0.01 eV per atom on average in the coupling's effect on the formation energy.", "The hull is built from a list of measured and predicted phases of these elements, in the same method. Most of those were relaxed by a learned potential and then loosely by DFT, which in a few left the potential's cell as it was.", "In our tests the cohesive energies of 22 transition metals missed by 0.4 eV per atom on average, and a compound carries its elements' errors in proportion.", "The states at the Fermi level are averaged over about 0.1 eV.", "The formation energy is relative to hcp Sc (ferromagnetic in r²SCAN, unlike the real metal; the moments lower that metal by about 40 meV per Sc atom), hcp Os and fcc Rh.", "The relaxed crystal is itself among the listed phases, one from the Materials Project."], "values": {"formation_energy_eV_per_atom": -0.742, "energy_above_hull_meV_per_atom": 22, "cohesive_energy_eV_per_atom": 6.15, "band_gap_eV": 0.0, "states_at_fermi_level_per_eV_per_atom": 0.48, "unenhanced_sommerfeld_coefficient_mJ_per_K2_per_mol_of_atoms": 1.12, "density_g_per_cm3": 9.67, "volume_Å3_per_atom": 16.45, "magnetic_order": "none", "formation_energy_with_spin_orbit_eV_per_atom": -0.728, "band_gap_with_spin_orbit_eV": 0.0, "states_at_fermi_level_with_spin_orbit_per_eV_per_atom": 0.5, "dimensions_of_bonding": 3, "is_polar": false, "nearest_neighbours_Å": {"Sc–Os": 2.77, "Sc–Rh": 2.77}, "neighbours": {"Sc": "4 Os at 2.77 Å, 4 Rh at 2.77 Å and 6 Sc at 3.20 Å", "Os": "8 Sc at 2.77 Å and 6 Rh at 3.20 Å", "Rh": "8 Sc at 2.77 Å and 6 Os at 3.20 Å"}, "lowest_mixture_of_other_formulas": [{"formula": "Sc3OsRh2", "space_group": "Cmmm", "share_of_atoms": 0.75, "formation_energy_eV_per_atom": -0.875, "structure_is_by_analogy": true}, {"formula": "ScOs2", "space_group": "P6_3/mmc", "share_of_atoms": 0.125, "formation_energy_eV_per_atom": -0.421, "structure_is_from": "the Materials Project"}, {"formula": "Sc2Os", "space_group": "I4/mmm", "share_of_atoms": 0.125, "formation_energy_eV_per_atom": -0.437, "structure_is_from": "OQMD"}], "energy_above_that_mixture_meV_per_atom": 22}, "structure": {"cell": {"a": 6.408}, "sites": [["Sc", "8c", 0.25, 0.25, 0.25], ["Os", "4a", 0, 0, 0], ["Rh", "4b", 0.5, 0.5, 0.5]], "relaxed_in": "r²SCAN", "before_relaxation": {"source": "a calculated one from the Materials Project", "space_group": "Fm-3m", "cell": {"a": 6.422}, "sites": [["Sc", "8c", 0.25, 0.25, 0.25], ["Os", "4a", 0, 0, 0], ["Rh", "4b", 0.5, 0.5, 0.5]]}}, "notes_on_the_results": {"notes": ["Another structure of this formula, one from Alexandria in space group P4/mmm, lies 13 meV per atom below the crystal. That structure has a formation energy of −0.755 eV per atom and 16.5 Å³ per atom, and is listed with 4 atoms in its primitive cell. On its own mesh of k-points, that structure's gap is zero in r²SCAN.", "No lower state came from starting with parallel or opposed spins."]}, "run_times": {"relaxation_and_ground_state": ["Our DFT code, r²SCAN single point, 7 runs: from 4 s (4 atoms, 5×5×5 k-mesh, spin-polarised) to 11 s (8 atoms, 256 k-points, spin-polarised, light settings) on 4 vCPUs (Intel Xeon), summing to 42 s.", "Our DFT code, r²SCAN relaxation, 2 runs (4 atoms, 4 steps): 9 s (15×15×15 k-mesh) and 10 s (8×8×8 k-mesh) on 4 vCPUs.", "Our DFT code, r²SCAN single point with band energies (4 atoms, 9×9×9 k-mesh, bands at 132 k-points): 7 s on 4 vCPUs (Intel Xeon 6975P-C).", "Our DFT code, r²SCAN single point with density of states (4 atoms, 13×13×13 k-mesh): 8 s on 4 vCPUs (Intel Xeon 6975P-C).", "Our DFT code, r²SCAN+SOC single point with density of states (4 atoms, 13×13×13 k-mesh): 19 s on 4 vCPUs (Intel Xeon Platinum 8488C).", "Together these used 6.3 vCPU-minutes."]}}